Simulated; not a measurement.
{"material": "amorphous Zr₄₈La₂₆Si₁₄Ti₁₂ oxide", "nominal_atomic_percent": {"La": 9.06, "O": 65.16, "Si": 4.88, "Ti": 4.18, "Zr": 16.72}, "how_its_cells_were_made": "The learned potential PET-MAD-S 1.6 cooled 6 melts of about 100 atoms (starting temperature 3900 to 4300 K) at 85 to 95 K/ps, with its pressure corrected to DFT's, to 45% of their starting temperature, and then to 300 K in a few ps. VASP, in r²SCAN+rVV10 without spin, then relaxed each glass's atoms and volume at 0 K. Springs kept the hot anions from pairing. So fast a quench leaves more disorder than a real glass has, and the composition may really crystallise or unmix.", "cells": 6, "density": {"method": "The volume that VASP's r²SCAN+rVV10 gave after the learned potential's quench.", "known_error": "It was 4% from the measured density (root mean square) in 45 oxide glasses and dense films.", "g_per_cm3": 5.17}, "thermal_conductivity": {"method": "Calculated by the harmonic theory of Allen and Feldman, in r²SCAN+rVV10 without spin, by our plane-wave PAW DFT code. That relaxed each cell's atoms again at its volume, to 0.003 eV/Å, and found its force constants by perturbation theory, at 500 eV and Γ. They were interpolated to 4×4×4 wavevectors, with the long-ranged forces of the Born charges. A mode's diffusivity sums its couplings to the others by the heat flux, and we gave that sum's delta function a Gaussian's standard deviation of 1.1 meV, which is four spacings of the lower half of the modes. The modes have Bose–Einstein statistics, and the structure is frozen at every temperature. Anharmonicity, the long free paths of sound waves, any electrons' heat and a film's interfaces are left out.", "known_error": "It usually reads low, and it failed its check on films. For about 55 bulk oxide glasses at room temperature, it gave a median 0.8 of the measured value, and 0.65 to 1.1 for eight in ten. About a quarter of those were measured as diffusivities, which we multiplied by our own heat capacities. For 19 oxide and nitride films the median was 0.8 too, but that range was 0.5 to 1.6, and it predicted the changes between one laboratory's films no better than assuming none. In–Zn and In–Ga–Zn oxides read 0.45 to 0.75, and no oxide of Hf or Zr could be checked. Other temperatures are nearly unchecked, and the cold values can be much lower still, as Si₃N₄'s was at 100 K.", "numerical_tests": "In tests on three to fourteen oxide cells each, other k-points, a higher cutoff or HSE06 moved the value at 300 K by under 2%. Twice the atoms moved Al₂O₃'s by 2%, and SiO₂'s by −1 ± 8%. VASP's force constants, with our own sum, agreed within 3% in two cells.", "cautions": ["Some of these results are doubtful; see the notes after them."], "at_300_k_w_per_m_k": 0.831, "its_standard_error_over_the_cells": 0.01, "by_cell_at_300_k_w_per_m_k": {"1": 0.831, "2": 0.849, "3": 0.845, "4": 0.788, "5": 0.864, "6": 0.809}, "thermal_diffusivity_at_300_k_mm2_per_s": 0.358, "by_temperature_w_per_m_k": {"100 K": 0.419, "150 K": 0.579, "200 K": 0.694, "250 K": 0.774, "300 K": 0.831, "400 K": 0.901, "500 K": 0.94, "600 K": 0.963}, "notes_on_the_results": {"cautions": ["In cell 3, some interpolated modes away from Γ are imaginary, and are left out.", "In cell 3, halving or doubling the Gaussian changes the value at 100 K by 15%."]}}, "minimum_thermal_conductivity": {"method": "Cahill and Pohl's formula, for comparison, with the speeds of sound from Voigt's averages of VASP's r²SCAN+rVV10 elastic constants. For those a learned potential proposed how the ions follow a strain.", "known_error": "For about 75 oxides and nitrides, the value at 300 K was a median 1.0 times the measured one, and 0.7 to 1.6 for eight in ten. Such cells' Young's moduli average about a fifth under the measured ones, so the speeds are probably a tenth low.", "longitudinal_and_transverse_speeds_km_per_s": [5.46, 2.8], "at_300_k_w_per_m_k": 0.97, "at_high_temperature_w_per_m_k": 1.1}, "thermodynamics": {"method": "Our harmonic sums over the same r²SCAN+rVV10 modes of our DFT code, at constant volume.", "known_error": "They weren't checked against measurements. They leave out anharmonicity, expansion, the glass transition and the configurational entropy.", "heat_capacity_j_per_g_k": {"100 K": 0.185, "150 K": 0.281, "200 K": 0.354, "250 K": 0.409, "300 K": 0.449, "400 K": 0.501, "500 K": 0.532, "600 K": 0.551}, "vibrational_entropy_at_300_k_j_per_k_and_mole_of_atoms": 19.5, "zero_point_energy_mev_per_atom": 70.3}, "vibrations": {"method": "Our sums over the same harmonic r²SCAN+rVV10 modes and Allen–Feldman diffusivities of our DFT code, with the cells pooled. A participation ratio is 1 where all atoms share a mode's energy equally.", "known_error": "They weren't checked against measurements. In four cells of various glasses, VASP's wavenumbers agreed within about 5 cm⁻¹ (root mean square). So small a cell describes the lowest band poorly, and overstates a localised mode's participation ratio.", "columns": ["per cent of the modes", "their mean diffusivity in mm²/s", "per cent of the conductivity at 300 K", "their mean participation ratio at Γ", "per cent of the infrared intensity at Γ, by the Born charges of every cell"], "by_wavenumber_per_cm": {"0 to 100": [8.5, 0.632, 19.9, 0.2, 1.2], "100 to 200": [18.0, 0.413, 26.7, 0.35, 6.9], "200 to 300": [17.6, 0.327, 19.2, 0.42, 14.6], "300 to 400": [15.1, 0.291, 13.1, 0.39, 22.7], "400 to 500": [13.1, 0.283, 9.6, 0.34, 18.9], "500 to 600": [11.1, 0.276, 6.7, 0.32, 15.0], "600 to 700": [5.6, 0.321, 3.2, 0.26, 5.7], "700 to 800": [4.0, 0.193, 1.1, 0.14, 3.8], "800 to 900": [3.4, 0.074, 0.3, 0.07, 4.4], "900 to 1000": [2.8, 0.107, 0.3, 0.06, 5.6], "1000 to 1100": [0.6, 0.074, 0.0, 0.04, 1.3]}}, "dielectric_response": {"method": "Perturbation theory in r²SCAN+rVV10 by our DFT code, on a shifted 2×2×2 mesh, with the ions' part from the harmonic modes at Γ. One soft mode can dominate that part in a cell, so these are medians over every cell.", "known_error": "These weren't themselves checked against measurements. In 356 oxide cells both constants were a median 2% above those of a method in VASP, whose static constant erred by about 25% against measured oxides. That one was 1.6 to 1.8 times too high for five of nine films with much La or Zr, and only 0.4 to 0.6 of the four highest measured constants, those of Nb₂O₅, SrTa₂O₆, LaLuO₃ and a bismuth borate.", "electronic_dielectric_constant": 4.28, "static_dielectric_constant": 21.4, "mean_born_charges_e": {"La": 4.28, "O": -2.43, "Si": 3.38, "Ti": 4.63, "Zr": 4.99}}, "run_times": ["r²SCAN+rVV10 relaxation, perturbation theory with a field and Allen–Feldman sums in our DFT code, 6 runs (98 to 103 atoms): 404 to 688 s each on 16 vCPUs (AMD EPYC)."]}